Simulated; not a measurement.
{"formula": "W5MnIr6", "space_group": "Immm", "property": "Bader charges", "method": {"name": "r²SCAN, with Bader's analysis of the density", "program": "our DFT code", "known_error": "In our tests on over 100 crystals, our DFT code's and VASP's mean charges of an element differed by 0.01 e in the median, and by about 0.3 e at most, in perchlorates, where our DFT code's match a calculation with all the electrons."}, "notes": ["Sites are numbered by element in the order of the structure's list, and are given only where an element's atoms differ by 0.05 e or more.", "A Bader charge is not an oxidation state: in a salt it's usually smaller, and in an alloy it also counts how the atoms share the space.", "Our own script averages the atoms' charges, and gives any maximum of the density on a bond between two like atoms of a non-metal or metalloid to those atoms.", "Electrons between the atoms, as in an electride, count as an atom's unless the density has a maximum there.", "The values leave out spin–orbit coupling.", "The remaining notes are on the crystal's structure and ground state.", "r²SCAN can give a metal moments that are too large, or that the real one lacks, and can choose the wrong order."], "structure": {"cell": {"a": 3.915, "b": 7.711, "c": 11.713}, "sites": [["W", "2a", 0, 0, 0], ["W", "4i", 0, 0, 0.3301], ["W", "4j", 0.5, 0, 0.1674], ["Mn", "2d", 0.5, 0, 0.5], ["Ir", "4h", 0, 0.2492, 0.5], ["Ir", "8l", 0, 0.2501, 0.1671]], "relaxed_in": "r²SCAN", "starting_structure": "a calculated one from the Alexandria database"}, "values": {"mean_charges_e": {"W": 0.93, "Mn": 0.79, "Ir": -0.9}, "charges_of_unlike_sites_e": {"W1": 0.95, "W2": 0.95, "W3": 0.89}, "mean_basin_volumes_Å3": {"W": 13.1, "Mn": 9.9, "Ir": 16.9}}, "ground_state": {"method": "r²SCAN", "program": "our DFT code", "energy_above_hull_meV_per_atom": 49, "magnetic_order": "antiferromagnetic"}, "run_times": {"this_property": ["Our DFT code, r²SCAN single point with Bader charges (24 atoms, 270 k-points, spin-polarised): 66 s on 16 vCPUs (AMD EPYC)."]}}